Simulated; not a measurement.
{"film": "amorphous In–Zn oxide (In:Zn = 1:3)", "defect": "an oxygen vacancy", "method": "Plane-wave PAW DFT in VASP 6.6.1, with the potentials In_d, Ga_d_GW, Zn, O and H, at 450 eV, in a periodic amorphous cell of about 72 metal atoms, made self-consistent at the one k-point (¼, ¼, ¼). Each run begins with a rough one in PBEsol, which in a charged cell gives a BRMIX warning, as it starts from neutral atoms. Every run is a single point at a structure that r²SCAN relaxed in our DFT code, in a cell that a learned potential had quenched. A defect's structure is a minimum from a search about one site. It needn't be the lowest there, nor its charge the stable one. The cell has one defect for about 100 O, and a uniform background cancels any charge. Its O are matched to the perfect film's by the least movement, which also names any vacant site, and a distance from the defect is from the nearest of that site and its H. r²SCAN and LAK are meta-GGAs, and HSE06 is a screened hybrid. A shift is a core electron's binding energy, as XPS sees it, less its element's mean in the perfect cell. An initial-state shift has no hole, and is that of the depth of r²SCAN's 1s level, for the metals too. A shift with the hole comes from the cost in total energy of taking an electron from one atom's O 1s, In 3d, Ga 2p or Zn 2p shell and out of the cell, while the valence electrons relax, without spin, and the atoms and the other core electrons are held. That cost less the 1s level's depth is set against its mean over eight O, or two atoms of that metal, drawn at random from the perfect cell, and the difference is added to the initial-state shift. A defect's cell is aligned with the perfect one on the levels of the half of the atoms that lie furthest from the defect. The atoms described are any hydroxyl's O, the nearest metal to any H on metal and, where electrons are trapped, the nearby metal or pair of metals whose spheres gain most s electrons in r²SCAN. Beside an H, those must also match the metals that hold the electrons in our DFT code. If that leaves no O or no metal, the most changed one is added, which is that within 4 Å whose 1s level the defect moves most, up or down. In, Ga and Zn count as bonded to O within 2.65, 2.35 and 2.5 Å, and to H within 2.45, 2.2 and 2.25, and H to O within 1.3.", "film's_making": "The film is modelled by 7 cubic, periodic and stoichiometric cells of 153 atoms, with no surface and no hydrogen of their own. A learned potential cooled each from a melt, at 30 K/ps from 1,900 to 700 K, at no pressure. Most compositions were cooled more slowly, but those like this one then tend to crystallise. 3 more of this film's cells were dropped for beginning to crystallise. r²SCAN relaxed the cells to zero pressure, though a cube keeps a shear stress of about 1 GPa, and aged them: it put a vacancy (neutral, and +2) or a proton at each O, or a hydride beside each metal atom, relaxed, undid that and relaxed again, and kept any form that was over 0.04 eV lower with no O–O or metal–metal bond. A wider search can still find lower ones. A sputtered or ALD film isn't made so, and its structure may differ.", "known_errors": "An initial-state shift can have the wrong sign beside a defect: in our first 450 or so defects, r²SCAN's hole added 0.4 to 1.0 eV at a hydroxyl, and took 0.3 to 1.0 eV from a metal with trapped electrons, 0.2 ± 0.1 from a hydride's metal and 0.1 ± 0.2 from an O beside a vacancy. Beside a charged defect that was alone, with no free carriers, the shifts would be roughly 0.2 eV higher for each positive charge and lower for each negative one, which can be 100% of them, and that isn't added. The few drawn atoms leave the zero of the shifts with a hole unsure by about 0.04 eV, or 8% of a shift of 0.5 eV. In five defects' cells, a cutoff of 600 eV or four k-points moved r²SCAN's shifts by at most 0.01 eV, or 2% of their mean size. Between gases, such shifts were within about 5% of those of PySCF with all electrons, though each metal had only two or three gases. No larger cell was tried, and no second code has repeated a film.", "lab_check": "Against hydroxyls' measured O 1s shifts in eight crystalline hydroxides and oxyhydroxides, r²SCAN's were 14% (0.16 eV) off on average, mostly too small, which passes our bar of 25%. LAK's and HSE06's were 12% off. In amorphous InGaZnO₄, ZnGa₂O₄ and ZnAl₂O₄, seven separations of O 1s from a metal's line, less the same in that metal's own oxide, were 92% (0.23 eV) off in r²SCAN, which misses that bar, though the sources themselves scatter by 0.1 to 0.3 eV. The shifts of metal–metal bonds in GaSe and InSe had the right sign and were 33% too small, but are too few for a test. No shift at a vacancy or a hydride was checked.", "series": "XPS shifts: oxygen vacancies in amorphous In–Zn oxide (In:Zn = 1:3)", "cell": {"name": "cell 3, site 134", "atoms_with_no_defect": "In18 Zn54 O81", "side_Å": 12.39, "film's_density_g/cm³": 6.03}, "charge": "0", "metals_about_the_vacant_site_in_the_perfect_film": "InZn3", "atoms_within_4_Å_of_the_defect_or_described_below,_by_their_numbers_in_this_cell,_xyz_in_Å": "the vacant site: 0.00 0.00 0.00; Zn 48: 0.40 1.18 -1.01; Zn 50: 1.61 -0.52 0.64; In 12: -1.11 0.22 1.47; O 104: 1.12 -0.20 -2.29; O 82: 1.42 2.29 0.35; O 143: -0.90 -2.13 1.47; O 151: 1.62 -2.21 -0.45; O 80: -2.56 1.31 0.26; Zn 51: 0.67 -2.20 -2.15; O 147: 1.81 -0.32 2.62; Zn 42: 1.73 1.68 2.17; O 105: -0.14 1.62 2.85; O 136: 3.34 0.19 -0.28; Zn 57: 0.69 -3.15 1.07; Zn 45: -2.13 -2.65 -0.03; O 115: -1.06 -2.86 -1.73; O 97: 0.06 2.94 -1.92; Zn 41: 3.11 -0.30 -2.18; Zn 68: -2.37 2.89 -0.85; Zn 61: -3.68 0.16 -1.29; Zn 20: 3.14 2.31 -0.50; O 120: -2.63 -0.17 2.91; O 98: -3.67 -1.50 -0.10", "about_this_form": ["In r²SCAN this form's highest filled level lies over the conduction edge or within 0.3 eV of it, so in a larger cell the band may take its electrons.", "The perfect film here is a lower form of the cell, to which the search for this defect led, though the drawn atoms are the first form's."], "atoms": [{"line": "O 1s of atom 151", "is": "the most changed O within 4 Å", "neighbours_(and_how_many_O_each_metal_has)": "Zn at 1.95 Å (4 O), Zn at 2.01 Å (4 O), Zn at 2.01 Å (3 O), In at 2.08 Å (5 O)", "from_the_defect_Å": 2.77, "in_the_perfect_film": "Zn at 1.94 Å (4 O), Zn at 2.01 Å (4 O), Zn at 2.03 Å (4 O), In at 2.06 Å (5 O)", "moved_from_there_Å": 0.06, "initial-state_shift_in_r²SCAN_eV": 0.13, "of_which_the_change_from_the_perfect_film_eV": 0.27, "shift_with_the_hole_eV": {"r²SCAN": 0.04, "LAK": 0.0, "HSE06": 0.03}}, {"line": "In 3d of atom 12", "is": "a metal with a share of the trapped electrons", "neighbours": "O at 2.14, 2.17, 2.19 and 2.36 Å; nearest metal Zn at 2.94 Å", "from_the_defect_Å": 1.86, "in_the_perfect_film": "O at 2.07, 2.09, 2.14, 2.16 and 2.32 Å; nearest metal Zn at 3.10 Å", "moved_from_there_Å": 0.23, "s_electrons_gained_in_r²SCAN": 0.09, "initial-state_shift_in_r²SCAN_eV": 0.21, "of_which_the_change_from_the_perfect_film_eV": 0.19, "shift_with_the_hole_eV": {"r²SCAN": -0.5, "LAK": -0.54, "HSE06": -0.62}}], "other_atoms_within_4_Å": {"columns": "the atom (and its neighbours), its distance from the defect in Å, its initial-state shift in r²SCAN, and the change in that from the perfect film, in eV", "rows": ["Zn 48 (3 O, was 4 O) 1.61 1.00 0.72", "Zn 50 (3 O, was 4 O) 1.81 0.98 0.60", "O 104 (Zn4) 2.55 0.21 0.18", "O 82 (Zn4) 2.72 0.03 0.16", "O 143 (InZn3) 2.74 0.21 0.01", "O 80 (In2Zn2) 2.88 -0.09 -0.03", "Zn 51 (4 O) 3.15 0.21 0.19", "O 147 (Zn4) 3.20 -0.01 -0.07", "Zn 42 (4 O) 3.25 0.07 -0.05", "O 105 (In2Zn2) 3.28 -0.29 -0.21", "O 136 (InZn3) 3.35 0.24 -0.05", "Zn 57 (4 O) 3.40 0.01 -0.06", "Zn 45 (4 O) 3.40 -0.10 -0.05", "O 115 (Zn4) 3.50 -0.17 -0.16", "O 97 (Zn4) 3.51 -0.10 -0.04", "Zn 41 (4 O) 3.82 0.15 0.14", "Zn 68 (4 O) 3.83 0.18 -0.11", "Zn 61 (5 O) 3.90 0.01 -0.07", "Zn 20 (4 O) 3.92 0.18 0.07", "O 120 (In2Zn) 3.93 -0.54 -0.23", "O 98 (Zn4) 3.96 0.06 -0.07"]}, "initial-state_shifts_in_r²SCAN_of_the_cell's_80_O": {"mean_change_from_the_perfect_film_of_the_12_within_4_Å_eV": -0.02, "greatest_eV": {"here": 0.65, "at_the_same_sites_in_the_perfect_film": 0.69}, "number_over_+0.8_eV": {"here": 0, "at_the_same_sites_in_the_perfect_film": 0}}, "mean_seconds_for_one_hole_on_16_vCPUs,_with_the_last_two_starting_from_r²SCAN's_orbitals": {"the start in PBEsol": 170, "r²SCAN": 248, "LAK": 358, "HSE06": 1774}, "run_times": ["r²SCAN ground state, with core levels and field gradients, in VASP, 2 runs (152 to 153 atoms): 367 to 665 s each on 16 vCPUs (AMD EPYC, Intel Xeon).", "single points with a core hole in r²SCAN, then LAK, then HSE06, in VASP, 2 runs (152 atoms): 2,295 to 2,806 s each on 16 vCPUs (Intel Xeon).", "LAK ground state, with core levels and field gradients, in VASP (152 atoms): 661 s on 16 vCPUs (AMD EPYC).", "HSE06 ground state, with core levels and field gradients, in VASP (152 atoms): 2,812 s on 16 vCPUs (AMD EPYC)."]}